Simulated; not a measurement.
{"formula": "Ru3Be17", "space_group": "Im-3", "property": "orbital make-up of the electronic states", "method": {"name": "r²SCAN, with Löwdin's projections of the states", "program": "our DFT code", "known_error": "In our tests on 61 crystals, our DFT code and VASP agreed within 0.05 eV on a centre and 1 point on a share nine times in ten, but another choice of orbitals often changes a share by 10 to 60% of itself, and typically moves a centre by 0.1 eV, or by 0.3 for an early metal's d and 0.7 for a metal's p."}, "notes": ["Our DFT code projects the states on free atoms' orbitals, made orthogonal by Löwdin's method, and our own script averages over energy, so counts and shares are approximate.", "A shell's centre is the mean energy of the middle 80% of its filled states, over all its element's atoms, and its marks are the means around their 10% and 90% points. Its count includes its share of the bonds, so a formally empty shell has one too.", "Energies are from the Fermi level, and states are counted down to −12 eV. A shell may have gaps between its marks, so its centre is a mean and needn't be a level. Weight in a distant band can pull a mark far out, and the centre too.", "Densities of states are of both spins, and are converged to about 5%, except beside narrow peaks and in dips. Those at the Fermi level are averaged over about 0.1 eV, so beside a steep edge they take in its tail."], "caution": "Some of these results are doubtful; see the notes after them.", "values": {"filled_shells": {"Ru 4d": {"electrons_per_atom": 7.2, "centre_eV": -2.69, "lower_mark_eV": -5.1, "upper_mark_eV": -0.8}}, "states_at_the_fermi_level_per_eV_per_atom": 0.14, "mean_states_per_eV_per_atom_in_ranges_from_the_fermi_level": {"−1.5 to 0 eV": 0.37, "−0.3 to 0 eV": 0.17, "0 to 0.3 eV": 0.13, "0 to 1.5 eV": 0.12}, "shares_at_the_fermi_level_percent": {"Ru 4d": 41, "the rest": 59}, "states_at_the_fermi_level_per_eV_per_atom_of_its_element": {"Ru 4d": 0.39}}, "structure": {"cell": {"a": 11.293}, "sites": [["Ru", "24g", 0, 0.1882, 0.3013], ["Be", "12d", 0.4024, 0, 0], ["Be", "12e", 0.1949, 0, 0.5], ["Be", "16f", 0.1654, 0.1654, 0.1654], ["Be", "24g", 0, 0.2316, 0.0938], ["Be", "24g", 0, 0.4046, 0.3491], ["Be", "48h", 0.1138, 0.3418, 0.2012]], "relaxed_in": "r²SCAN", "starting_structure": "a calculated one from the Materials Project"}, "ground_state": {"method": "r²SCAN", "program": "our DFT code", "energy_above_hull_meV_per_atom": 0, "magnetic_order": "none"}, "notes_on_the_results": {"notes": ["Within 1.5 eV of the Fermi level the density of states, per eV and atom and averaged over about 0.1 eV, is highest (0.54) at −1.25 eV. Within 1.5 eV of the Fermi level it is lowest (0.056) at +0.45 eV.", "The rest of the states lies in shells that aren't named, such as most elements' outer s, or in no orbital, as between the atoms. At the Fermi level it is so large that the named shells are a poor description. Most metals' empty p shells aren't projected on, so their neighbours' counts and shares take in part of that weight."]}, "run_times": {"this_property": ["Our DFT code, r²SCAN single point with density of states (80 atoms, 5×5×5 k-mesh, 9×9×9 k-mesh for the density of states): 1.8 min on 16 vCPUs (AMD EPYC)."]}}